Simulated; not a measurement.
{"formula": "CoSi2", "space_group": "Fm-3m", "property": "relaxed structure and ground state", "method": {"name": "vdW-DF-cx", "program": "VASP 6.6.1", "in_general": "The crystal is relaxed with density functional theory in VASP, a plane-wave PAW code, using vdW-DF-cx, a nonlocal van der Waals functional, with spin. DFT starts from a learned potential's guess (PET-MAD or PET-OMat) where that lies near the starting structure, and from the starting structure too where the guess goes far. A few collinear magnetic orders are tried wherever a moment survives, and the relaxation keeps the starting symmetry unless such an order lowers it. All this is at 0 K, for perfectly ordered crystals, without zero-point energy, spin–orbit coupling or a Hubbard U. VASP gives the energies, forces and stresses, and our own optimiser moves the atoms and the cell, with the stress corrected for the finite cutoff."}, "values": {"volume_Å3_per_atom": 12.62, "density_g_per_cm3": 5.05, "formation_energy_eV_per_atom": -0.514, "band_gap_eV": 0.0, "magnetic_order": "none"}, "structure": {"cell": {"a": 5.33}, "sites": [["Co", "4a", 0, 0, 0], ["Si", "8c", 0.25, 0.25, 0.25]], "relaxed_in": "vdW-DF-cx", "starting_structure": "a measured one from the Crystallography Open Database", "before_relaxation": {"space_group": "Fm-3m", "cell": {"a": 5.365}, "sites": [["Co", "4a", 0, 0, 0], ["Si", "8c", 0.25, 0.25, 0.25]]}}, "measured": ["Measured at an unlisted temperature: a = 5.365 Å (Comptes Rendus Hebdomadaires des Seances de l'Academie des Sciences 231, 626, 1950; COD 1008148). The relaxed volume is 1.9% smaller."], "notes_on_the_results": {"notes": ["Relaxed CoSi₂: space group Fm-3m, 3 atoms in the primitive cell, 12.62 Å³ per atom, 5.05 g/cm³", "Neighbours: Co has 8 Si at 2.31 Å [cube]. Si has 4 Co at 2.31 Å and 6 Si at 2.66 Å. The shortest Co–Co distance is 3.77 Å.", "Formation energy: −0.514 eV per atom, from ferromagnetic hcp Co (space group P6_3/mmc) and Si (space group Fd-3m).", "Magnetism: no moments. No lower state came from starting with parallel spins.", "Band gap (vdW-DF-cx): none, so it is a metal. The density of states at the Fermi level, averaged over about 0.1 eV, is 0.34 per eV per atom."]}, "run_times": {"this_calculation": ["VASP, vdW-DF-cx single point, 4 runs (3 atoms, light settings): from 13 s (9×9×9 k-mesh) to 27 s (9×9×9 k-mesh, spin-polarised) on 16 vCPUs, summing to 80 s.", "The learned potential PET-OMat, finite-difference Hessian to precondition DFT's relaxation, 2 runs (3 atoms): 6 to 9 s each on 4 vCPUs (AMD EPYC).", "VASP, vdW-DF-cx relaxation, 2 runs (3 atoms, 3 steps): 37 s (8×8×8 k-mesh) and 41 s (14×14×14 k-mesh) on 16 vCPUs (AMD EPYC).", "VASP, vdW-DF-cx single point with band energies (3 atoms, 11×11×11 k-mesh, bands at 108 k-points): 20 s on 16 vCPUs (AMD EPYC).", "Together these used 48 vCPU-minutes."]}}